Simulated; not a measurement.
{"formula": "BiGaSe3", "space_group": "Ama2", "property": "infrared spectrum", "method": {"name": "r²SCAN+rVV10, from the harmonic vibrations at Γ and the Born charges, with the response to a field in r²SCAN", "program": "dft", "known_error": "In our tests of r²SCAN on 200 measured infrared and Raman lines of 41 crystals, half of the frequencies were within 1.6% and nine in ten within 7%, soft ones worst, but no intensity was compared with a measurement."}, "notes": ["By symmetry, the optical modes are 5A2, seen in Raman spectra alone; and 9A1 + 4B1 + 9B2, seen in both Raman and infrared spectra.", "Only a few kinds of bond are examined in naming a mode's motion, so it may also stretch others.", "The lines are at their harmonic, transverse frequencies. Stability away from Γ wasn't calculated. Intensities are areas, averaged over directions and for a mole of the formula as it's written. A relative one has the largest as 100, and is null where symmetry forbids the line. Brackets give the direction of the field that is absorbed. Only the main shares of the kinetic energy are given.", "r²SCAN can greatly overstate the polar distortion of a salt of Pb or Bi, and the frequencies and the static permittivity may then be well off.", "The values leave out spin–orbit coupling.", "The remaining notes are on the crystal's structure and ground state.", "Without spin–orbit coupling, the gap in r²SCAN+rVV10 of a compound of Pb, Bi or Po can be far wider than the real one, as it is in PbTe and Bi₂Te₃.", "With spin–orbit coupling a gap in r²SCAN+rVV10 is usually too narrow, so it needn't be nearer the real one than the gap without."], "caution": "Some of these results are doubtful; see the notes after them.", "structure": {"cell": {"a": 4.016, "b": 22.262, "c": 6.473}, "sites": [["Bi", "4b", 0.25, 0.162, 0], ["Ga", "4b", 0.25, 0.3841, 0.0516], ["Se", "4b", 0.25, 0.0681, 0.7096], ["Se", "4b", 0.25, 0.2865, 0.2119], ["Se", "4b", 0.25, 0.4114, 0.6987]], "relaxed_in": "r²SCAN+rVV10", "starting_structure": "a calculated one from the Alexandria database"}, "values": {"infrared_active_lines": 22, "strongest_line_cm-1": 136, "its_intensity_km_per_mol": 266, "total_intensity_km_per_mol": 1239, "highest_polar_longitudinal_frequency_cm-1": 291, "lines": [{"frequency_cm-1": 15, "symmetry": "A2", "relative_intensity": null, "raman_active": true, "kinetic_energy": "Bi 49%, Se 42%"}, {"frequency_cm-1": 28, "symmetry": "B2 (∥ b)", "relative_intensity": 0, "raman_active": true, "kinetic_energy": "Se 47%, Bi 36%, Ga 18%"}, {"frequency_cm-1": 52, "symmetry": "A1 (∥ c)", "relative_intensity": 4, "raman_active": true, "kinetic_energy": "Se 47%, Bi 46%"}, {"frequency_cm-1": 59, "symmetry": "A1 (∥ c)", "relative_intensity": 0, "raman_active": true, "kinetic_energy": "Se 46%, Ga 32%, Bi 21%"}, {"frequency_cm-1": 62, "symmetry": "B2 (∥ b)", "relative_intensity": 1, "raman_active": true, "kinetic_energy": "Se 48%, Ga 28%, Bi 24%"}, {"frequency_cm-1": 65, "symmetry": "A2", "relative_intensity": null, "raman_active": true, "kinetic_energy": "Bi 35%, Ga 34%, Se 31%"}, {"frequency_cm-1": 66, "symmetry": "B1 (∥ a)", "relative_intensity": 15, "raman_active": true, "kinetic_energy": "Bi 40%, Ga 31%, Se 29%"}, {"frequency_cm-1": 93, "symmetry": "A1 (∥ c)", "relative_intensity": 2, "raman_active": true, "kinetic_energy": "Se 48%, Bi 38%"}, {"frequency_cm-1": 98, "symmetry": "A2", "relative_intensity": null, "raman_active": true, "kinetic_energy": "Se 77%"}, {"frequency_cm-1": 100, "symmetry": "B2 (∥ b)", "relative_intensity": 0, "raman_active": true, "kinetic_energy": "Se 55%, Bi 35%"}, {"frequency_cm-1": 101, "symmetry": "B1 (∥ a)", "relative_intensity": 94, "raman_active": true, "kinetic_energy": "Se 79%"}, {"frequency_cm-1": 131, "symmetry": "A2", "relative_intensity": null, "raman_active": true, "kinetic_energy": "Se 95%"}, {"frequency_cm-1": 132, "symmetry": "B1 (∥ a)", "relative_intensity": 25, "raman_active": true, "kinetic_energy": "Se 94%"}, {"frequency_cm-1": 136, "symmetry": "A1 (∥ c)", "relative_intensity": 100, "raman_active": true, "kinetic_energy": "Se 66%, Bi 32%"}, {"frequency_cm-1": 136, "symmetry": "B2 (∥ b)", "relative_intensity": 1, "raman_active": true, "kinetic_energy": "Se 65%, Bi 35%"}, {"frequency_cm-1": 141, "symmetry": "B2 (∥ b)", "relative_intensity": 14, "raman_active": true, "kinetic_energy": "Se 82%"}, {"frequency_cm-1": 145, "symmetry": "A1 (∥ c)", "relative_intensity": 2, "raman_active": true, "kinetic_energy": "Se 94%"}, {"frequency_cm-1": 177, "symmetry": "A1 (∥ c)", "relative_intensity": 9, "raman_active": true, "kinetic_energy": "Se 81%"}, {"frequency_cm-1": 178, "symmetry": "B2 (∥ b)", "relative_intensity": 9, "raman_active": true, "kinetic_energy": "Se 81%"}, {"frequency_cm-1": 187, "symmetry": "B1 (∥ a)", "relative_intensity": 65, "raman_active": true, "kinetic_energy": "Se 52%, Ga 48%", "motion": "stretches Ga–Se"}, {"frequency_cm-1": 189, "symmetry": "B2 (∥ b)", "relative_intensity": 2, "raman_active": true, "kinetic_energy": "Se 97%"}, {"frequency_cm-1": 190, "symmetry": "A1 (∥ c)", "relative_intensity": 5, "raman_active": true, "kinetic_energy": "Se 93%"}, {"frequency_cm-1": 191, "symmetry": "A2", "relative_intensity": null, "raman_active": true, "kinetic_energy": "Se 55%, Ga 45%", "motion": "stretches Ga–Se"}, {"frequency_cm-1": 231, "symmetry": "B2 (∥ b)", "relative_intensity": 25, "raman_active": true, "kinetic_energy": "Ga 54%, Se 43%", "motion": "stretches Ga–Se"}, {"frequency_cm-1": 239, "symmetry": "A1 (∥ c)", "relative_intensity": 14, "raman_active": true, "kinetic_energy": "Ga 51%, Se 44%", "motion": "stretches Ga–Se"}, {"frequency_cm-1": 273, "symmetry": "A1 (∥ c)", "relative_intensity": 72, "raman_active": true, "kinetic_energy": "Ga 64%, Se 35%", "motion": "stretches Ga–Se"}, {"frequency_cm-1": 275, "symmetry": "B2 (∥ b)", "relative_intensity": 7, "raman_active": true, "kinetic_energy": "Ga 62%, Se 37%", "motion": "stretches Ga–Se"}]}, "ground_state": {"method": "r²SCAN+rVV10", "program": "dft", "energy_above_hull_meV_per_atom": 35, "magnetic_order": "none"}, "notes_on_the_results": {"notes": ["The second strongest line, at 101 cm⁻¹, is 94% as strong as the strongest, so a small error could make them change places.", "The Born charges, as means over directions and each element's atoms, are 4.21 for Bi, 2.49 for Ga and −2.23 for Se. A line's dipole needn't follow from the mean Born charges, since their principal values run from 3.00 to 5.48 for Bi, from 0.94 to 3.74 for Ga and from −3.21 to −0.49 for Se.", "The lowest vibration at Γ, at 15 cm⁻¹, is too near zero to tell whether the crystal would distort.", "In this method a strain lowers the structure's energy, so it is mechanically unstable, and these values are for it undistorted."]}, "run_times": {"this_property": ["r²SCAN+rVV10 finite-difference Γ-point phonons with their ground state (10 atoms, 60 k-points): 8 s on one H100 GPU.", "r²SCAN DFPT permittivity and Born charges with their ground state (10 atoms, 60 k-points, further k-points of its own for the field's response): 2.3 min on 4 vCPUs (AMD EPYC).", "Together these used 9.2 vCPU-minutes and 8 s of an H100."]}}